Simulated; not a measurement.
{"formula": "Cm2H4Se", "space_group": "R-3m", "property": "relaxed structure and formation energy", "method": {"name": "r²SCAN", "program": "dft", "known_error": "On compounds of Pa to Cm in our tests, with or without rVV10, it missed over 50 measured formation enthalpies by 0.07 to 0.08 eV per atom and 147 volumes by 2.2% on average."}, "notes": ["DFT took every step of the relaxation. No distortion of lower symmetry was looked for, except any that an order of spins or orbitals brings, so the crystal may be unstable against one.", "The values with spin–orbit coupling rest on a further run, with no atom moved and the spins started along c. All the others leave it out. With Pa to Cm we haven't tested the coupling's effect on the formation energy against measurement, and it can differ much between functionals and between programs.", "The hull is built from a list of measured and predicted phases of these elements, in the same method. Most of those were relaxed by a learned potential and then loosely by DFT, which in a few left the potential's cell as it was.", "In our tests the cohesive energies of Th to Cm missed by up to 1 eV per atom.", "The density takes Cm's mass number as 247.", "The formation energy leaves out zero-point energy, which matters with so much hydrogen.", "A label such as H1 counts that element's sites, in the structure's order.", "Our list of phases has no other structure of this formula, so none was compared.", "Nearly all the compounds of Cm from which the hull is built are copies of like elements' compounds, so a missing competing phase is likelier than usual.", "Curium has no stable isotope, so this crystal is radioactive.", "The gap in r²SCAN is typically 20 to 30% too narrow, by our tests.", "With spin–orbit coupling a gap in r²SCAN is usually too narrow, so it needn't be nearer the real one than the gap without.", "r²SCAN can choose the wrong magnetic order, or give one to a crystal that really has none."], "caution": "Some of these results are doubtful; see the notes after them.", "values": {"formation_energy_eV_per_atom": -1.029, "energy_above_hull_meV_per_atom": 0, "cohesive_energy_eV_per_atom": 3.8, "band_gap_eV": 1.52, "gap_is_direct": false, "least_direct_gap_eV": 1.81, "density_g_per_cm3": 10.15, "volume_Å3_per_atom": 13.49, "magnetic_order": "antiferromagnetic", "kind_of_order_is_decided_in_this_method": true, "net_moment_μB_per_formula_unit": 0.0, "formation_energy_with_spin_orbit_eV_per_atom": -1.019, "band_gap_with_spin_orbit_eV": 1.35, "dimensions_of_bonding": 3, "is_polar": false, "nearest_neighbours_Å": {"Cm–H": 2.24, "Cm–Se": 3.0}, "neighbours": {"Cm": "7 H (3 at 2.24, 1 at 2.28 and 3 at 2.44 Å) and 3 Se at 3.00 Å", "H1": "4 Cm (1 at 2.28 and 3 at 2.44 Å)", "H2": "3 Cm at 2.24 Å", "Se": "6 Cm at 3.00 Å"}, "shortest_distances_of_other_pairs_Å": {"Cm–Cm": 3.86}, "lowest_mixture_of_other_formulas": [{"formula": "CmH3", "space_group": "P-3c1", "share_of_atoms": 0.571, "formation_energy_eV_per_atom": -0.609, "structure_is_by_analogy": true}, {"formula": "CmHSe", "space_group": "P-6m2", "share_of_atoms": 0.429, "formation_energy_eV_per_atom": -1.555, "structure_is_by_analogy": true}], "energy_above_that_mixture_meV_per_atom": -14}, "structure": {"cell": {"a": 3.862, "c": 21.92}, "sites": [["Cm", "6c", 0, 0, 0.2415], ["H", "6c", 0, 0, 0.1374], ["H", "6c", 0, 0, 0.4343], ["Se", "3a", 0, 0, 0]], "relaxed_in": "r²SCAN", "before_relaxation": {"source": "a guess, made by putting other elements into another crystal's structure, with its cell estimated from like compounds, by learned potentials and a fit to DFT's volumes", "space_group": "R-3m", "cell": {"a": 3.859, "c": 21.9}, "sites": [["Cm", "6c", 0, 0, 0.2419], ["H", "6c", 0, 0, 0.1369], ["H", "6c", 0, 0, 0.4338], ["Se", "3a", 0, 0, 0]]}}, "notes_on_the_results": {"notes": ["Through its 7 H and 3 Se, Cm shares faces with 6 Cm, edges with 6 Cm, and corners with 3 Cm.", "The formation energy is relative to antiferromagnetic distorted double hcp Cm, H₂ molecules and trigonal Se.", "The relaxed crystal is itself among the listed phases, one built by analogy with a form of Sm₂H₄Se.", "In rougher runs, whose k-points may differ, another magnetic order lies only 2.3 meV per Cm above the one that is given, and has a gap in r²SCAN that is about 0.9 eV narrower.", "The band gap is indirect, from the zone-boundary point k = (0, 0, 1.5) to a point near k = (0.29, 0.35, 1). The least direct gap lies at the zone-boundary point k = (0, 0, 1.5). Here k is in the reciprocal axes of the conventional cell."]}, "run_times": {"relaxation_and_ground_state": ["r²SCAN single point, 12 runs (spin-polarised): from 5 s (7 atoms, 200 k-points, light settings) to 34 s (7 atoms, 400 k-points) on 4 vCPUs, summing to 2.7 min.", "r²SCAN relaxation (7 atoms, 242 k-points, spin-polarised, 6 steps): 70 s on 4 vCPUs (Intel Xeon).", "r²SCAN single point with band energies, 3 runs (7 atoms, spin-polarised): from 13 s (64 k-points, bands at 9 k-points) to 19 s (400 k-points, bands at 81 k-points) on 4 vCPUs, summing to 47 s.", "r²SCAN+SOC single point with band energies (7 atoms, 64 k-points, bands at 9 k-points): 22 s on 4 vCPUs (AMD EPYC).", "r²SCAN+SOC single point with band energies (7 atoms, 64 k-points, with a search for the band edges over many further k-points): 41 s on 16 vCPUs (Intel Xeon).", "Together these used 31 vCPU-minutes."]}}